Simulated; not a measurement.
{"formula": "Ag2HgGeTeSe3", "space_group": "Cm", "property": "effective masses", "method": {"name": "HSE06 with spin–orbit coupling and without phonons, as the bare bands' conductivity masses, averaged over each edge's carriers at 300 K", "program": "dft"}, "notes": ["The remaining notes are on the crystal's structure and ground state.", "r²SCAN+rVV10 puts Cu's and Ag's filled d levels too high, so such a compound's gap is typically 0.6 to 1.1 eV too narrow, and can close."], "caution": "Some of these results are doubtful; see the notes after them.", "values": {"electron_mass_mₑ": 0.088, "electron_mass_in_the_lightest_direction_mₑ": 0.079, "electron_mass_in_the_heaviest_direction_mₑ": 0.1, "electron_density_of_states_mass_mₑ": 0.074, "effective_density_of_conduction_states_at_300_K_per_cm3": 5.1e+17, "hole_mass_mₑ": 0.35, "hole_mass_in_the_lightest_direction_mₑ": 0.15, "hole_mass_in_the_heaviest_direction_mₑ": 2.8, "hole_density_of_states_mass_mₑ": 0.43, "effective_density_of_valence_states_at_300_K_per_cm3": 7.1e+18}, "structure": {"cell": {"a": 8.58, "b": 8.348, "c": 7.34, "beta": 124.38}, "sites": [["Ag", "4b", 0, 0.2219, 0], ["Hg", "2a", 0.4382, 0, 0.4843], ["Ge", "2a", 0.9499, 0, 0.4815], ["Te", "2a", 0.3164, 0, 0.7618], ["Se", "2a", 0.8292, 0, 0.7017], ["Se", "4b", 0.3602, 0.2722, 0.2441]], "relaxed_in": "r²SCAN+rVV10", "starting_structure": "a calculated one from the Open Quantum Materials Database"}, "ground_state": {"method": "r²SCAN+rVV10", "program": "dft", "energy_above_hull_meV_per_atom": 30, "magnetic_order": "none"}, "notes_on_the_results": {"notes": ["Electrons at 300 K, from the DFT code's levels in HSE06, with spin–orbit coupling. The sums are on a k-mesh of 115,200 points, calculated only where there are carriers. HSE06's levels were found at 175 distinct points, and give a gap of 0.32 eV. The electrons lie in one valley at Γ.", "Over all their valleys, the conductivity mass is 0.079 mₑ along b, 0.084 at 11° from the normal to the ab plane and 0.10 at 11° from a, with a harmonic mean of 0.088. The density-of-states mass is 0.074 mₑ, and so the complexity factor is 0.8, which is that mass over the conductivity mass's harmonic mean in all three directions, both unrounded, to the power 3/2. Among the calculated states within 0.1 eV of the edge, the next band lies at least 1.99 eV higher at the same wavevector.", "By our limits, HSE06 was made self-consistent on a thinned k-mesh here. In our tests such a mesh left light masses up to 7% off where the direct gap was under 0.8 eV.", "The least direct gap is only 0.33 eV. Light masses often go nearly as that gap, and then share HSE06's error in it. Their mean at 300 K can be well above the mass at the edge itself.", "Holes at 300 K, from the DFT code's levels in HSE06, with spin–orbit coupling. The sums are on a k-mesh of 26,880 points, calculated only where there are carriers. HSE06's levels were found at 736 distinct points, and give a gap of 0.33 eV. The holes lie in one valley at Γ.", "Over all their valleys, the conductivity mass is 0.15 mₑ along b, 0.61 at 4° from the normal to the ab plane and 2.76 at 4° from a, with a harmonic mean of 0.35. The density-of-states mass is 0.43 mₑ, and so the complexity factor is 1.4, which is that mass over the conductivity mass's harmonic mean in all three directions, both unrounded, to the power 3/2. Among the calculated states within 0.1 eV of the edge, the next band lies at least 0.20 eV lower at the same wavevector. At the centre of the edge's valley, the two are 0.29 eV apart.", "The least direct gap is only 0.34 eV. Light masses often go nearly as that gap, and then share HSE06's error in it. Their mean at 300 K can be well above the mass at the edge itself.", "These values aren't quite converged: between two k-meshes the masses differ by up to 11%, and the complexity factors by up to 6%.", "The remaining notes are on the crystal's structure and ground state.", "The crystal's relaxation moved far from the starting structure."], "on_the_method": {"known_error": "We have no test on so narrow a gap, and in our tests on 15 crystals without moments and with gaps over 1 eV, HSE06's electron masses were typically 10% from the measured ones, while holes' are less sure."}}, "run_times": {"this_property": ["HSE06 single point with band energies, 3 runs (8 atoms, 75 k-points): from 47 s (bands at 4 k-points) to 58 s (bands at 5 k-points) on 16 vCPUs, summing to 2.6 min.", "HSE06 single point (8 atoms, 75 k-points): 1.7 min on 16 vCPUs (AMD EPYC).", "r²SCAN single point with band energies, 2 runs (8 atoms, 32 k-points, bands at 70 k-points): 28 to 41 s each on 4 vCPUs.", "HSE06+SOC single point with band energies, 107 runs (8 atoms, 32 k-points): from 3.9 min (bands at 1 k-point) to 9.4 min (bands at 10 k-points) on 16 vCPUs (AMD EPYC), summing to 12 h.", "Together these used 198 vCPU-hours."]}}